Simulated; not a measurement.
{"formula": "MgCuAs", "space_group": "Pnma", "property": "spin–orbit splittings at the band edges", "method": {"name": "r²SCAN with spin–orbit coupling", "program": "dft", "known_error": "In our tests on 11 semiconductors with no atom heavier than tellurium, r²SCAN's split-off energies were typically 5% under the measured ones (in Carrier and Wei, arXiv:cond-mat/0403409), while its gaps are usually too narrow, and its spin splittings have had only one test against measurement (Sakano et al., arXiv:1205.3005)."}, "notes": ["The bands, and so the gap, were made self-consistent with spin–orbit coupling, with no atom moved.", "The crystal has an inversion, which with time reversal keeps every level twofold, so no band's spins are split."], "caution": "The crystal's structure or ground state is in some doubt; see the notes after the results.", "values": {"r²SCAN_gap_without_the_coupling_eV": 0.25, "r²SCAN_gap_with_the_coupling_eV": 0.23, "valence_top_at": "Γ", "conduction_bottom_at": "Γ", "valence_spin_splitting_meV": 0, "valence_spin_splitting_coefficient_α_eV_Å": 0, "conduction_spin_splitting_meV": 0, "conduction_spin_splitting_coefficient_α_eV_Å": 0}, "structure": {"cell": {"a": 13.443, "b": 3.956, "c": 7.347}, "sites": [["Mg", "4c", 0.1071, 0.25, 0.0575], ["Mg", "4c", 0.358, 0.25, 0.1725], ["Cu", "4c", 0.0665, 0.25, 0.4298], ["Cu", "4c", 0.3154, 0.25, 0.8012], ["As", "4c", 0.2532, 0.25, 0.4795], ["As", "4c", 0.5004, 0.25, 0.7491]], "relaxed_in": "r²SCAN", "starting_structure": "a measured one from the Crystallography Open Database"}, "ground_state": {"method": "r²SCAN", "program": "dft", "energy_above_hull_meV_per_atom": 18, "magnetic_order": "none"}, "notes_on_the_results": {"notes": ["Without the coupling, neither edge is a threefold level that lies clear of the other bands, so no split-off energy is given.", "The remaining notes are on the crystal's structure and ground state.", "In r²SCAN, a gap as narrow as this crystal's is often half the real one, or less."]}, "run_times": {"this_property": ["r²SCAN+SOC single point with band energies (24 atoms, 48 k-points, with a search for the band edges over many further k-points): 48 s on 16 vCPUs (AMD EPYC)."]}}